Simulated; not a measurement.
{"formula": "Mg2Co5SnB2", "space_group": "P4/mbm", "property": "relaxed structure and formation energy", "method": {"name": "r²SCAN", "program": "dft", "known_error": "On magnetic metals in our tests, it missed measured formation enthalpies by 0.08 eV per atom and volumes by 2% on average. Its competing phases and elements may have used any of our builds. Put on one zero, their energies agreed within 0.13 meV per atom in nine of ten, but about one magnetic run in fifty ended in another state."}, "notes": ["A learned potential took the relaxation's first steps, and DFT finished it. No distortion of lower symmetry was looked for, except any that an order of spins or orbitals brings, so the crystal may be unstable against one.", "The values with spin–orbit coupling rest on a further run, with no atom moved and the spins started along c. All the others leave it out.", "The hull is built from a list of measured and predicted phases of these elements, in the same method. Most of those were relaxed by a learned potential and then loosely by DFT, which in a few left the potential's cell as it was.", "In our tests the cohesive energies of 22 transition metals missed by 0.4 eV per atom on average, and a compound carries its elements' errors in proportion.", "The states at the Fermi level are averaged over about 0.1 eV.", "A label such as Co1 counts that element's sites, in the structure's order.", "Our list of phases has no other structure of this formula, so none was compared.", "r²SCAN puts the magnetic metals Cr, Fe and Co too low in energy beside many of their compounds, so one that has been made can seem unstable, most of all where that element is among its competing phases. In our tests, the formation energies of CoSb, Co₂P, Zr₂Co, HfCo₂, FeGe, FeSi and Cr₃Si lay about 0.1 to 0.2 eV per atom above measured ones, but those of Pt's alloys with Cr or Fe (CrPt₃, FePt, FePt₃ and Fe₃Pt) lay about as far below. r²SCAN puts grey tin, the reference for Sn, about 0.1 eV per atom too far below white tin, the metal (against the real difference in Mehl et al., arXiv:2010.07168). So a metal's formation energy can be about 0.1 eV too high for each Sn atom, as our fit to measured intermetallics also finds, with a wide scatter. That changes its energy above the hull only where elemental Sn is a competing phase.", "r²SCAN can give a metal moments that are too large, or that the real one lacks, and can choose the wrong order."], "caution": "Some of these results are doubtful; see the notes after them.", "values": {"formation_energy_eV_per_atom": -0.112, "energy_above_hull_meV_per_atom": 80, "cohesive_energy_eV_per_atom": 4.38, "band_gap_eV": 0.0, "states_at_fermi_level_per_eV_per_atom": 0.28, "unenhanced_sommerfeld_coefficient_mJ_per_K2_per_mol_of_atoms": 0.67, "density_g_per_cm3": 7.04, "volume_Å3_per_atom": 11.41, "magnetic_order": "ferrimagnetic", "kind_of_order_is_decided_in_this_method": false, "net_moment_μB_per_formula_unit": 0.06, "formation_energy_with_spin_orbit_eV_per_atom": -0.113, "band_gap_with_spin_orbit_eV": 0.0, "states_at_fermi_level_with_spin_orbit_per_eV_per_atom": 0.29, "dimensions_of_bonding": 3, "is_polar": false, "nearest_neighbours_Å": {"Co–B": 2.02, "Co–Sn": 2.58, "Mg–B": 2.58}, "neighbours": {"Mg": "3 B (1 at 2.58 and 2 at 2.67 Å), 10 Co (2 at 2.65, 4 at 2.72 and 4 at 2.76 Å) and 2 Mg at 2.89 Å", "Co1": "4 B at 2.08 Å, 4 Co at 2.48 Å and 4 Mg at 2.65 Å", "Co2": "2 B at 2.02 Å (91° apart), 2 Co at 2.48 and 2.51 Å, 2 Sn at 2.58 Å and 4 Mg (2 at 2.72 and 2 at 2.76 Å)", "Sn": "8 Co at 2.58 Å and 2 Sn at 2.89 Å", "B": "6 Co (4 at 2.02 and 2 at 2.08 Å) and 3 Mg (1 at 2.58 and 2 at 2.67 Å)"}, "shortest_distances_of_other_pairs_Å": {"Mg–Sn": 3.27}, "lowest_mixture_of_other_formulas": [{"formula": "CoB", "space_group": "Pnma", "share_of_atoms": 0.4, "formation_energy_eV_per_atom": -0.287, "structure_is_from": "the Materials Project"}, {"formula": "Mg2Sn", "space_group": "Fm-3m", "share_of_atoms": 0.3, "formation_energy_eV_per_atom": -0.26, "structure_is_from": "the Materials Project"}, {"formula": "Co", "share_of_atoms": 0.3}], "energy_above_that_mixture_meV_per_atom": 80}, "structure": {"cell": {"a": 8.881, "c": 2.893}, "sites": [["Mg", "4g", 0.1763, 0.6763, 0], ["Co", "2c", 0, 0.5, 0.5], ["Co", "8j", 0.0704, 0.2297, 0.5], ["Sn", "2a", 0, 0, 0], ["B", "4g", 0.3814, 0.8814, 0]], "relaxed_in": "r²SCAN", "before_relaxation": {"source": "a calculated one from the Alexandria database", "space_group": "P4/mbm", "cell": {"a": 8.988, "c": 2.881}, "sites": [["Mg", "4g", 0.1765, 0.6765, 0], ["Co", "2c", 0, 0.5, 0.5], ["Co", "8j", 0.07, 0.2301, 0.5], ["Sn", "2a", 0, 0, 0], ["B", "4g", 0.3815, 0.8815, 0]]}}, "notes_on_the_results": {"notes": ["Another order lies about as low in the rougher runs, and the net moment is small, so the kind of order isn't decided.", "The formation energy is relative to hcp Mg, ferromagnetic fcc Co (lower in r²SCAN than its usual form), grey Sn and α-rhombohedral B.", "Its electrons could fill whole bands, but these overlap the next by at least 0.90 eV."]}, "run_times": {"relaxation_and_ground_state": ["The learned potential PET-OMat, first guess at the structure, which DFT may not use (20 atoms): 10 s on 4 vCPUs (AMD EPYC).", "r²SCAN single point (20 atoms, 40 k-points, spin-polarised): 7.0 min on 4 vCPUs (AMD EPYC).", "r²SCAN relaxation, 3 runs (20 atoms, 162 k-points, spin-polarised, 5 steps): 27 to 63 s each on 16 vCPUs (AMD EPYC), summing to 2.0 min.", "r²SCAN single point (20 atoms, 224 k-points, light settings): 17 s on 4 vCPUs (AMD EPYC).", "r²SCAN single point, 82 runs (spin-polarised): from 13 s to 96 s (both of those: 20 atoms, 224 k-points, light settings) on 16 vCPUs, summing to 45 min.", "r²SCAN single point with band energies (20 atoms, 384 k-points, bands at 256 k-points, spin-polarised): 2.1 min on 16 vCPUs (AMD EPYC).", "r²SCAN single point with density of states (20 atoms, 108 k-points, 864-point k-mesh for the density of states, spin-polarised): 81 s on 16 vCPUs (AMD EPYC).", "r²SCAN+SOC single point with density of states (20 atoms, 108 k-points, 864-point k-mesh for the density of states): 4.6 min on 16 vCPUs (AMD EPYC).", "Together these used 15 vCPU-hours."]}}